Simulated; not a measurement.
{"what": "The passage of one Sb atom through monolayer 1H-MoSe₂ with no defect.", "series": ["Metals through monolayer 1H-MoSe₂ with no defect (the metal changes)", "Sb through openings in monolayer 1H-MoSe₂ (the opening changes)", "Sb through sheets with no defect (the sheet changes)"], "method": "Plane-wave PAW DFT in our DFT code, with a smooth cutoff about 450 eV, Gaussian smearing of 0.01 eV, a dipole correction and a search for lower electronic states at each minimum and top. Structures, and every value that names no other method, are from r²SCAN+rVV10 on Γ alone, at its own lattice constant. The values of HSE06+rVV10, rev-vdW-DF2, RPBE are single points at those structures, and not their own minima or saddles. HSE06's rVV10 has our DFT code's own fitted damping. RPBE has no dispersion. Each value under energies includes the change that r²SCAN+rVV10 gave on a Γ-centred 3×3 k-mesh. The periodic cell is neutral, with one guest, and the sheet free-standing, with no substrate, metal film or field. Energies are static, with no zero-point or thermal terms, and with collinear spin and no spin–orbit coupling.", "search": "The learned potential PET-MAD-S 1.6 proposed the structures: it dropped the atom on up to ten spots of each face (or of one, where they're alike) and put it at 16 random places in the sheet, all within 2.5 Å of the cell's middle, and relaxed 8 ways through, of which 3 had their minima relaxed in DFT. The minima and tops given here were then relaxed in r²SCAN+rVV10, with every atom free and the cell fixed, the tops by a climbing elastic band. The atom was also dropped on any of the usual sites that those lacked in r²SCAN+rVV10 itself. The path is the lowest over all those hops, which may be joined through copies by symmetry. Hops that looked far lower than the highest weren't climbed. No path was tried on which the atom stays behind in place of one of the sheet's, so a lower route may exist. The landings and the path were chosen on the coarser k-mesh. In choosing the deepest minimum, two more within 0.15 eV of the lowest were also compared on the finer one.", "lab_check": "The barriers are unchecked, as we found no measured one for a metal's passage through a known opening. Against related measurements, mostly on supported sheets or bulk crystals, r²SCAN+rVV10 missed two of our marks. Taking a top under the free atom's energy plus 0.3 eV as passable, it gave 4 of 5 reported outcomes (3 of them inferred with DFT's help), but not the only one that was blocked, Au at bilayer silica. For K on graphene it gave a binding 46% (0.46 eV) stronger, and a height just over 7% lower, than those on graphite, against marks of 25% and 7%. It met our marks on 6 bond lengths in graphene's holes (1.2% off on average; 4 are EXAFS fits of N-doped carbon powders) and on adatoms' sites and magnetism (5 of 6 right, but not Co's site).", "known_errors": "The search can miss a lower path or minimum. A second one, with other random starts and twice the effort, moved 5 of 58 random cases' barriers by over 0.1 eV: one down by 0.4 eV (53%), and four up by 8 to 14%. Another learned potential led DFT to a barrier over 0.1 eV lower in 2 of 27 (by 4 to 5%), and to such a deeper minimum in 1 of 28 (by 7% of its binding). Cells about twice as large moved 10 barriers by 0.05 eV on average (1.5% of their mean, but 45% of the smallest), and their binding energies by up to 7%, though the cases that depend most on the k-mesh weren't among them. In 4 cases VASP, on the same structures, differed by up to 0.02 eV in the barrier (at most 8%) and up to 0.13 eV in the binding energy (29% of that one).", "definitions": "A minimum counts if the guest has pulled none of the sheet's atoms from its place, or else only where no other was found. A landing is the lowest such one that an atom dropped from that side relaxed into, which can lie within the sheet, or at which the proposed paths stopped at over 2.2 Å from the middle on that side, if the way from there has the same top. A barrier is the path's top over that landing, so it leaves out the energy to get away again afterwards. The binding energy is the free atom's and the empty sheet's, less that of the deepest minimum that counts, which needn't lie on the path. A height is over the sheet's middle plane, as that lies about the atom. The solid metal is rhombohedral Sb.", "empty_sheet": {"cell": "Mo27Se54", "unstrained_lattice_constant_A": 3.304, "faces_are_alike": true, "widest_straight_channel_radius_to_the_nuclei_A": 1.91, "cell_moment_muB": {"r²SCAN+rVV10": 0.0, "HSE06+rVV10": 0.0, "rev-vdW-DF2": 0.0, "RPBE": 0.0}, "highest_filled_and_lowest_empty_level_from_the_upper_vacuum_eV": {"r²SCAN+rVV10": [-5.58, -4.01], "HSE06+rVV10": [-5.81, -3.87]}}, "free_atom_moment_muB": {"r²SCAN+rVV10": 3.0, "HSE06+rVV10": 3.0, "rev-vdW-DF2": 3.0, "RPBE": 3.0}, "outcome": "In r²SCAN+rVV10 the cell's moment is 3 μB at the upper landing and 1 at the top, so the barrier assumes that the spin changes freely on the way.", "energies": {"barrier_from_above_eV": {"r²SCAN+rVV10": 4.6, "HSE06+rVV10": 4.1, "rev-vdW-DF2": 4.32, "RPBE": 4.86}, "binding_energy_eV": {"r²SCAN+rVV10": 0.29, "HSE06+rVV10": 0.34, "rev-vdW-DF2": 0.35, "RPBE": -0.07}, "top_over_the_free_atom_eV": {"r²SCAN+rVV10": 4.32, "HSE06+rVV10": 3.75, "rev-vdW-DF2": 3.97, "RPBE": 4.93}, "deepest_minimum_over_the_solid_metal_eV": {"r²SCAN+rVV10": 2.51}, "top_over_the_solid_metal_eV": {"r²SCAN+rVV10": 7.11}}, "agreement": {"barrier_from_above": "The 4 functionals span 0.76 eV (17% of r²SCAN+rVV10's value), and agree on the sign.", "binding_energy": "The 4 functionals span 0.42 eV (145% of r²SCAN+rVV10's value), and differ in sign.", "top_over_the_free_atom": "The 4 functionals span 1.18 eV (27% of r²SCAN+rVV10's value), and agree on the sign."}, "rates": {"about": "log₁₀ of the passages a second of an atom at the upper landing, by Arrhenius's law with an assumed, and not calculated, attempt frequency of 10¹³ per second. It leaves out getting away on the far side, and the atom's leaving by easier ways.", "at_100_C": {"r²SCAN+rVV10": -49.1, "HSE06+rVV10": -42.4, "rev-vdW-DF2": -45.3, "RPBE": -52.6, "spread_in_decades": 10.3}, "at_400_C": {"r²SCAN+rVV10": -21.4, "HSE06+rVV10": -17.7, "rev-vdW-DF2": -19.3, "RPBE": -23.4, "spread_in_decades": 5.7}}, "landing_from_above": {"height_A": 4.62, "nearest_neighbours_A": {"Se": [3.52, 3.52, 3.52]}, "guest_hirshfeld_moment_muB": 2.57, "guest_bader_charge_e": 0.08, "largest_move_of_a_sheet_atom_A": 0.01, "cell_moment_muB": {"r²SCAN+rVV10": 3.0, "HSE06+rVV10": 3.0, "rev-vdW-DF2": 3.0, "RPBE": 3.0}, "highest_filled_and_lowest_empty_level_from_the_upper_vacuum_eV": {"r²SCAN+rVV10": [-5.31, -4.0], "HSE06+rVV10": [-5.54, -3.85]}}, "top_of_the_path": {"height_A": 0.02, "nearest_neighbours_A": {"Se": [2.5, 2.5], "Mo": [2.51, 2.65, 3.02, 3.1]}, "guest_hirshfeld_moment_muB": 0.02, "guest_bader_charge_e": 0.62, "sheet_bonds_opened": ["Mo–Se from 2.53 to 3.67 Å", "Mo–Se from 2.53 to 4.52 Å", "Mo–Se from 2.53 to 4.29 Å"], "sheet_bonds_made": ["Mo–Se from 4.16 to 2.59 Å"], "largest_move_of_a_sheet_atom_A": 1.63, "cell_moment_muB": {"r²SCAN+rVV10": 1.0, "HSE06+rVV10": 1.0, "rev-vdW-DF2": 1.0, "RPBE": 1.0}, "highest_filled_and_lowest_empty_level_from_the_upper_vacuum_eV": {"r²SCAN+rVV10": [-4.87, -4.5], "HSE06+rVV10": [-5.14, -4.34]}, "energy_of_bending_the_sheet_alone_eV": 7.4}, "path": {"about": "From above to below, in r²SCAN+rVV10, without the finer mesh. Energies count from the landing from above, and the images' include the smearing's entropy.", "steps": [{"minimum_eV": 0.0, "height_A": 4.62, "nearest_neighbours_A": {"Se": [3.52, 3.52, 3.52]}}, {"hop": "not climbed, as it looked far lower than the highest"}, {"minimum_eV": 0.09, "height_A": 4.14, "nearest_neighbours_A": {"Se": [2.52]}}, {"hop": "climbed", "top_eV": 4.48, "images_height_A": [4.14, 3.52, 2.66, 1.42, 0.78, 0.57, 0.7, 0.7, 0.51], "images_eV": [0.09, 1.14, 2.53, 4.48, 4.24, 4.13, 4.32, 4.32, 4.05], "images_cell_moment_muB": [1.0, 1.0, 1.0, 1.0, 1.0, 1.0, 1.0, 1.0, 1.0], "its_dips_relaxed": [{"minimum_eV": 4.05, "height_A": 0.51, "nearest_neighbours_A": {"Se": [2.5, 2.56, 2.75], "Mo": [2.6, 2.74, 2.75]}}]}, {"minimum_eV": 4.05, "height_A": 0.51, "nearest_neighbours_A": {"Se": [2.5, 2.56, 2.75], "Mo": [2.6, 2.74, 2.75]}}, {"hop": "climbed", "top_eV": 4.53, "images_height_A": [0.51, 0.35, 0.15, 0.02, -0.04, -0.0], "images_eV": [4.05, 4.09, 4.32, 4.53, 3.89, 3.32], "images_cell_moment_muB": [1.0, 1.0, 1.0, 1.0, 1.0, 1.0]}, {"minimum_eV": 3.32, "height_A": -0.0, "nearest_neighbours_A": {"Se": [2.53, 2.53], "Mo": [2.54, 2.68, 2.69]}}, {"hop": "a copy of another by symmetry", "top_eV": 4.53, "images_height_A": [0.0, 0.04, -0.02, -0.15, -0.35, -0.51], "images_eV": [3.32, 3.89, 4.53, 4.32, 4.09, 4.05], "images_cell_moment_muB": [1.0, 1.0, 1.0, 1.0, 1.0, 1.0]}, {"minimum_eV": 4.05, "height_A": -0.51, "nearest_neighbours_A": {"Se": [2.5, 2.56, 2.75], "Mo": [2.6, 2.74, 2.75]}}, {"hop": "a copy of another by symmetry", "top_eV": 4.48, "images_height_A": [-0.51, -0.7, -0.7, -0.57, -0.78, -1.42, -2.66, -3.52, -4.14], "images_eV": [4.05, 4.32, 4.32, 4.13, 4.24, 4.48, 2.53, 1.14, 0.09], "images_cell_moment_muB": [1.0, 1.0, 1.0, 1.0, 1.0, 1.0, 1.0, 1.0, 1.0], "its_dips_relaxed": [{"minimum_eV": 4.05, "height_A": -0.51, "nearest_neighbours_A": {"Se": [2.5, 2.56, 2.75], "Mo": [2.6, 2.74, 2.75]}}]}, {"minimum_eV": 0.09, "height_A": -4.14, "nearest_neighbours_A": {"Se": [2.52]}}, {"hop": "not climbed, as it looked far lower than the highest"}, {"minimum_eV": 0.0, "height_A": -4.62, "nearest_neighbours_A": {"Se": [3.52, 3.52, 3.52]}}], "higher_paths_tops_eV": [4.62, 4.65, 5.58]}, "structures": {"about": "Cartesian positions in Å, from r²SCAN+rVV10, of the guest and of 24 of the sheet's atoms about its way.", "cell": [[14.866, 8.583, 0.0], [-14.866, 8.583, 0.0], [0.0, 0.0, 17.0]], "empty": ["Mo 4.96 -0.95 0.00", "Mo 3.30 1.91 0.00", "Mo 0.00 1.91 0.00", "Se 1.65 0.95 1.66", "Se 1.65 0.95 -1.66", "Se 0.00 3.81 1.66", "Se 0.00 3.81 -1.66", "Se -1.65 -4.77 1.66", "Se -1.65 -4.77 -1.66", "Mo 0.00 -3.81 0.00", "Se 1.65 -4.77 1.66", "Se 1.65 -4.77 -1.66", "Mo -1.65 -0.95 0.00", "Se 0.00 -1.91 1.66", "Se 0.00 -1.91 -1.66", "Mo 3.30 -3.81 0.00", "Mo 1.65 -0.95 0.00", "Se 3.30 -1.91 1.66", "Se 3.30 -1.91 -1.66", "Se -3.30 -1.91 1.66", "Se -3.30 -1.91 -1.66", "Mo -3.30 1.91 0.00", "Se -1.65 0.95 1.66", "Se -1.65 0.95 -1.66"], "landing_from_above": ["Sb 0.00 0.00 4.62", "Mo 4.95 -0.95 0.00", "Mo 3.31 1.91 0.00", "Mo 0.00 1.91 0.01", "Se 1.66 0.96 1.66", "Se 1.65 0.95 -1.65", "Se 0.00 3.82 1.66", "Se 0.00 3.81 -1.65", "Se -1.65 -4.77 1.66", "Se -1.65 -4.77 -1.66", "Mo 0.00 -3.82 -0.01", "Se 1.65 -4.77 1.66", "Se 1.65 -4.77 -1.66", "Mo -1.65 -0.95 0.01", "Se 0.00 -1.91 1.66", "Se 0.00 -1.91 -1.65", "Mo 3.30 -3.81 0.00", "Mo 1.65 -0.95 0.01", "Se 3.30 -1.91 1.66", "Se 3.30 -1.91 -1.65", "Se -3.30 -1.91 1.66", "Se -3.30 -1.91 -1.65", "Mo -3.31 1.91 0.00", "Se -1.66 0.96 1.66", "Se -1.65 0.95 -1.65"], "top_of_the_path": ["Sb 0.73 -1.08 -0.14", "Mo 5.43 -0.94 0.34", "Mo 3.38 2.15 -0.03", "Mo -0.03 1.93 -0.08", "Se 1.78 1.00 1.51", "Se 1.75 1.19 -1.82", "Se 0.03 3.77 1.64", "Se 0.00 3.85 -1.69", "Se -1.78 -4.86 1.66", "Se -1.84 -4.91 -1.69", "Mo -0.22 -3.94 -0.06", "Se 1.63 -4.67 1.53", "Se 1.57 -4.75 -1.68", "Mo -1.93 -1.03 -0.05", "Se -0.41 -2.13 1.83", "Se -0.52 -2.20 -1.99", "Mo 3.33 -3.73 -0.13", "Mo 3.16 -0.60 -0.49", "Se 3.49 -1.89 1.60", "Se 3.20 -2.19 -2.30", "Se -3.49 -1.94 1.66", "Se -3.55 -1.97 -1.70", "Mo -3.34 1.89 -0.01", "Se -1.67 0.92 1.60", "Se -1.72 0.94 -1.70"]}, "run_times": ["relaxation with r²SCAN+rVV10 in our DFT code (3 atoms): 7 s on 8 vCPUs (AMD EPYC).", "starting structures, relaxed by the learned potential PET-MAD-S 1.6 (81 atoms): 41 s on 4 vCPUs (AMD EPYC).", "r²SCAN+rVV10 relaxations in our DFT code, with searches for lower electronic states, 15 runs (81 to 82 atoms): 140 to 599 s each on 16 vCPUs (AMD EPYC).", "a search for resting places and paths, by the learned potential PET-MAD-S 1.6 (82 atoms): 1,159 s on 8 vCPUs (AMD EPYC).", "r²SCAN+rVV10 climbing elastic band in our DFT code, with a search for lower electronic states at its top, 7 runs (82 atoms): 1,935 to 6,499 s each on 16 vCPUs (AMD EPYC).", "single points in our DFT code, with searches for lower electronic states, by r²SCAN+rVV10, rev-vdW-DF2, RPBE, 6 runs (1 to 82 atoms): 48 to 1,496 s each on 16 vCPUs (AMD EPYC, AMD EPYC 9755, Intel Xeon 6975P-C).", "HSE06+rVV10 single point in our DFT code, started from r²SCAN+rVV10's, with searches for lower electronic states, 3 runs (1 to 82 atoms): 15 to 47 s each on one H200.", "single points in our DFT code, with searches for lower electronic states, by r²SCAN+rVV10 (81 atoms): 349 s on 16 vCPUs (AMD EPYC).", "HSE06+rVV10 single point in our DFT code, started from r²SCAN+rVV10's, with searches for lower electronic states (81 atoms): 45 s on one H100.", "r²SCAN+rVV10 relaxation of the solid metal in our DFT code (2 atoms): 16 s on 8 vCPUs (AMD EPYC)."]}